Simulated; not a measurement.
{"formula": "Lu2MgFeO6", "space_group": "P-1", "property": "band gap", "method": {"name": "HSE06, without phonons or spin–orbit coupling", "program": "dft", "known_error": "In our tests on 44 magnetic insulators of 3d metals, HSE06 missed the measured gap, mostly an edge of absorption, by 0.7 eV on average, and was usually too wide."}, "notes": ["Whether the gap is direct is judged in the zone of the magnetic cell, which is twice as large as the crystal's primitive cell and folds its bands.", "The remaining notes are on the crystal's structure and ground state.", "r²SCAN+U can choose the wrong magnetic order, or give one to a crystal that really has none.", "With a U, an order of the d orbitals can distort a crystal far more than it really does."], "values": {"band_gap_eV": 2.23, "gap_type": "indirect, but nearly direct", "least_direct_gap_eV": 2.25, "sizes_of_the_largest_moments_within_atomic_spheres_μB": {"Fe": 3.25, "O": 0.12}}, "structure": {"cell": {"a": 5.153, "b": 5.335, "c": 5.383, "alpha": 117.02, "beta": 93.3, "gamma": 117.58}, "sites": [["Lu", "2i", 0.2289, 0.4486, 0.7326], ["Mg", "1a", 0, 0, 0], ["Fe", "1f", 0.5, 0, 0.5], ["O", "2i", 0.1992, 0.0225, 0.3386], ["O", "2i", 0.244, 0.8536, 0.711], ["O", "2i", 0.303, 0.4973, 0.1637]], "relaxed_in": "r²SCAN+U (U = 2.5 eV on Fe)", "starting_structure": "a guess, made by putting other elements into a known structure and scaling its cell"}, "ground_state": {"method": "r²SCAN+U", "program": "dft", "energy_above_hull_meV_per_atom": 109, "band_gap_eV": 1.03, "magnetic_order": "antiferromagnetic"}, "notes_on_the_results": {"notes": ["The remaining notes are on the crystal's structure and ground state.", "The crystal's relaxation began in space group R-3 with 10 atoms in the primitive cell, and didn't keep that symmetry."]}, "run_times": {"this_property": ["HSE06 single point with band energies (20 atoms, 32 k-points, bands at 1 k-point, spin-polarised): 61 s on 16 vCPUs (Intel Xeon)."]}}